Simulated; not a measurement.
{"material": "amorphous SiO₂/largely crystalline HfO₂ with an oxide layer of Ho, at 3.6×10¹⁴ cations/cm²", "family": "thinner and thicker dipole layers between amorphous silica and largely crystalline hafnia", "design": {"dopant": "Ho", "codopant": null, "share": 50, "cations": 4}, "added_cations_1e14_per_cm2": {"Ho": 3.63}, "method": "Learned potentials made this structure. NEP89 quenched the two films, and PET-MAD relaxed them, and then, with every mass set to 25 u, melted the middle of the stack at 5000 K, held it at 3200 K for 4.5 ps, cooled it to 1400 K in 9 ps and then to 100 K, and relaxed it. r²SCAN in our DFT code at 500 eV (PAW, Γ point, dipole correction) then relaxed it for up to 12 steps, towards 0.12 eV/Å. Atoms tagged 0 stayed where the potentials put them, and those tagged 2 moved as one body. The undoped stacks' and crystalline oxides' values were calculated beforehand in our DFT code, with the same PAW files. A threshold shift is the vacuum step of a blank, which is the same stack with a layer of HfO₂, less this stack's. The learned potential is poor for open 4f shells, so it melted Y in place of Ho, and only the DFT relaxation tells the two apart. There Ho is trivalent, with its 4f electrons held in the core, so their levels are left out of the gap. The blank's layer has as many cations as this one. What HSE06 adds to the blank is taken from a blank with eight. No cell was tested for whether bonds still join the silica to the hafnia.", "check_against_measurements": "At this dose the method failed its check. With La, Al and Y, mean shifts from the blank were 0.165 V off, where predicting no shift gives 0.166, though the three came out in the measured order. From the stack with no layer, which wasn't the check's zero, they were 0.05 V off. The measured values were interpolated or scaled from other doses, and the other elements and quantities are unchecked at this one. No measured shift was compared for Ho.", "limits": "There is no silicon channel, gate metal or fixed charge, and the layer was put at the interface by hand. The potentials have no explicit long-range electrostatics. PET-MAD's energies favour large dipoles more than r²SCAN's do, so it probably exaggerates differences between layers. The slab's free faces can set its gap. The melt's height is fixed by an assumed volume for each oxide, which the added thickness mostly repeats.", "note": "This is one small glass. Its step scatters from glass to glass by 0.6 to 1.2 V, depending on the layer, so only the mean of many is a prediction. A state's shares are as our DFT code divides it among the atoms, and another division would give other shares.", "caution": "Some of these results are doubtful; see the notes after them.", "zero_of_the_shifts": "The blank only adds HfO₂ to HfO₂, which should shift nothing, yet its vacuum step lies 0.21 ± 0.05 V from that of the stack with no layer, for an unknown cause. So the zero of these shifts is unsure by about that much, and those from the blank were mostly more negative than the measured ones. This layer's mean shift is negative from the blank and positive from the stack with no layer, so the calculation doesn't show which way it moves a threshold.", "threshold_shift_of_all_cells_V": {"mean": -0.063, "standard_error": 0.062, "cells": 128, "mean_from_the_stack_with_no_layer": 0.15}, "r2SCAN": {"vacuum_step_hafnia_less_silica_eV": -1.275, "slab_gap_eV": 4.323, "highest_filled_state_shares": {"O": 0.94, "Si": 0.0, "Hf": 0.05, "Ho": 0.0}, "lowest_empty_state_shares": {"O": 0.4, "Si": 0.0, "Hf": 0.59, "Ho": 0.0}, "threshold_shift_V": 0.025, "largest_force_left_eV_per_angstrom": 1.4, "dopants": {"Ho": {"effective_coordination_number": 4.37, "oxygen_bond_angstrom": 2.204, "share_of_its_oxygens_on_Si": 0.35, "share_of_its_oxygens_on_Hf": 0.76}}, "Si_O_Si_bridges": 44, "oxygens_on_one_Si": 8, "O_O_bonds": 0}, "structure_from_the_learned_potentials": {"cell_angstrom": [10.5, 10.5, 28.0], "elements": "O O Si O O O O O O Si Si Si Si O O Si O Si O O O Si Si O O Si O O Si O O O O Si O Si Si O O Si O O O O O O O O Si O O O Si O O O O Si Si Si Si O Si Si O O O O O Si O O Hf O O Hf O Hf Hf O O O Hf Hf O O Hf O Hf O Hf O O O Hf O Hf O O O O O Hf O O O O O O O O O O O O O O O O Hf O O Hf Hf O O O Hf O O Hf Hf O O O Hf O O Hf Hf O Hf Hf Hf O Ho O O Ho O O Ho Ho O", "tags": "1100100101001000111011101110101010011110011010010110010101100001001110102121212121212111222222121111122122221112111121111112112222112222122121221111111111", "positions_angstrom": [[8.437, 7.116, 11.112], [4.324, 8.527, 9.94], [0.344, 5.976, 6.265], [9.718, 9.804, 5.453], [2.983, 2.126, 8.81], [4.152, 6.838, 7.952], [7.251, 0.693, 5.338], [8.243, 4.394, 11.545], [0.529, 8.757, 7.572], [6.26, 1.037, 10.922], [0.458, 9.596, 8.944], [3.5, 6.407, 6.525], [5.249, 6.376, 12.63], [6.832, 5.11, 6.815], [0.654, 3.058, 7.996], [5.507, 4.121, 6.683], [6.841, 0.012, 9.798], [9.495, 8.318, 11.457], [7.772, 5.527, 9.202], [6.113, 8.684, 7.957], [9.93, 2.798, 12.495], [4.243, 3.022, 9.376], [7.694, 5.724, 10.818], [4.323, 5.068, 6.068], [2.499, 6.777, 10.553], [2.832, 8.367, 10.61], [9.011, 6.074, 14.012], [5.189, 3.599, 8.191], [1.364, 2.005, 8.966], [5.562, 2.706, 5.811], [5.475, 6.091, 14.233], [8.28, 10.356, 7.541], [5.445, 0.117, 12.01], [6.818, 10.139, 8.224], [4.544, 0.043, 5.421], [0.903, 3.058, 11.862], [2.79, 5.308, 11.17], [5.365, 7.985, 12.498], [9.818, 9.086, 10.009], [5.759, 1.071, 5.975], [3.595, 9.379, 7.572], [3.747, 5.681, 12.484], [5.176, 2.1, 10.327], [9.48, 6.137, 7.194], [0.968, 2.261, 10.484], [8.721, 3.647, 7.545], [3.735, 7.748, 5.563], [1.813, 9.232, 9.765], [0.486, 8.895, 5.938], [7.503, 1.842, 11.577], [6.17, 5.801, 11.439], [1.92, 6.02, 6.742], [4.563, 8.34, 8.376], [0.271, 2.674, 15.66], [1.916, 9.595, 5.493], [3.599, 4.282, 10.211], [0.292, 7.362, 5.368], [4.582, 9.39, 12.598], [5.432, 9.726, 15.442], [8.717, 0.44, 6.069], [3.476, 9.358, 5.943], [0.119, 4.393, 5.786], [10.071, 3.192, 6.78], [8.299, 3.021, 12.415], [9.642, 1.796, 6.068], [0.574, 0.648, 8.568], [3.087, 9.104, 12.036], [1.996, 2.464, 12.88], [5.602, 0.75, 16.002], [8.234, 5.179, 7.682], [8.888, 9.321, 12.566], [5.866, 0.78, 7.571], [6.692, 5.922, 21.136], [1.466, 5.658, 16.905], [4.943, 7.036, 20.845], [3.484, 5.823, 15.201], [6.691, 4.549, 22.608], [4.868, 4.706, 18.337], [1.445, 3.258, 22.236], [8.32, 3.098, 17.331], [3.194, 4.549, 22.607], [0.934, 0.297, 16.868], [8.443, 8.509, 22.232], [2.286, 9.517, 15.479], [1.446, 9.764, 20.649], [2.93, 1.233, 15.688], [8.626, 4.674, 18.477], [0.95, 10.039, 14.247], [3.192, 5.922, 21.133], [3.192, 9.799, 22.608], [10.193, 0.676, 21.132], [10.193, 4.552, 22.609], [3.193, 2.108, 22.662], [6.693, 7.358, 22.661], [1.239, 9.818, 18.528], [1.444, 4.513, 20.652], [0.064, 7.089, 17.259], [10.317, 5.85, 19.02], [7.115, 8.367, 17.898], [6.592, 0.248, 19.007], [1.584, 5.02, 14.302], [8.441, 4.514, 20.653], [8.443, 3.258, 22.235], [10.019, 8.6, 18.483], [10.193, 2.11, 22.66], [3.192, 7.358, 22.658], [4.943, 1.787, 20.845], [10.193, 7.361, 22.66], [6.709, 5.375, 18.94], [8.768, 5.993, 16.977], [2.319, 7.53, 14.776], [8.441, 9.763, 20.648], [3.067, 3.211, 18.184], [10.098, 0.595, 19.023], [6.811, 8.991, 15.059], [3.242, 0.287, 18.744], [8.442, 7.038, 20.844], [3.217, 5.723, 19.1], [10.46, 3.346, 18.56], [1.588, 4.543, 18.544], [1.807, 8.398, 17.267], [4.403, 9.144, 16.577], [1.987, 2.975, 14.755], [6.693, 0.673, 21.135], [3.633, 3.854, 15.421], [7.696, 2.938, 13.91], [10.192, 9.802, 22.601], [1.444, 8.508, 22.232], [4.943, 9.76, 20.651], [1.444, 1.79, 20.845], [8.284, 9.839, 18.411], [10.059, 1.85, 17.263], [4.944, 4.511, 20.65], [6.694, 2.108, 22.661], [6.694, 9.799, 22.607], [4.944, 8.506, 22.234], [4.644, 5.991, 16.851], [8.443, 1.789, 20.844], [3.193, 0.673, 21.136], [0.375, 6.637, 13.916], [1.443, 7.038, 20.843], [3.975, 1.63, 17.292], [10.192, 5.924, 21.136], [4.944, 3.257, 22.234], [5.503, 3.015, 17.395], [7.017, 2.353, 15.847], [8.57, 0.5, 16.609], [9.974, 7.943, 15.474], [5.196, 8.914, 18.599], [4.311, 9.73, 14.195], [0.288, 7.578, 12.174], [7.549, 6.843, 15.315], [9.395, 9.904, 14.521], [1.357, 4.629, 11.56]]}, "structure_after_r2SCAN": {"cell_angstrom": [10.5, 10.5, 28.0], "elements": "O O Si O O O O O O Si Si Si Si O O Si O Si O O O Si Si O O Si O O Si O O O O Si O Si Si O O Si O O O O O O O O Si O O O Si O O O O Si Si Si Si O Si Si O O O O O Si O O Hf O O Hf O Hf Hf O O O Hf Hf O O Hf O Hf O Hf O O O Hf O Hf O O O O O Hf O O O O O O O O O O O O O O O O Hf O O Hf Hf O O O Hf O O Hf Hf O O O Hf O O Hf Hf O Hf Hf Hf O Ho O O Ho O O Ho Ho O", "tags": "1100100101001000111011101110101010011110011010010110010101100001001110102121212121212111222222121111122122221112111121111112112222112222122121221111111111", "positions_angstrom": [[8.515, 7.121, 11.128], [4.342, 8.59, 9.931], [0.344, 5.976, 6.265], [9.718, 9.804, 5.453], [2.983, 2.137, 8.879], [4.152, 6.838, 7.952], [7.251, 0.693, 5.338], [8.313, 4.444, 11.619], [0.529, 8.757, 7.572], [6.352, 1.118, 10.885], [0.458, 9.596, 8.944], [3.5, 6.407, 6.525], [5.332, 6.423, 12.592], [6.832, 5.11, 6.815], [0.654, 3.058, 7.996], [5.507, 4.121, 6.683], [6.887, 0.052, 9.78], [9.529, 8.367, 11.434], [7.82, 5.515, 9.217], [6.113, 8.684, 7.957], [10.019, 2.861, 12.518], [4.259, 3.049, 9.394], [7.76, 5.735, 10.835], [4.323, 5.068, 6.068], [2.556, 6.863, 10.571], [2.869, 8.454, 10.64], [9.21, 6.084, 13.969], [5.189, 3.599, 8.191], [1.356, 2.007, 8.963], [5.562, 2.706, 5.811], [5.592, 6.18, 14.187], [8.28, 10.356, 7.541], [5.586, 0.201, 11.997], [6.818, 10.139, 8.224], [4.544, 0.043, 5.421], [0.93, 3.157, 11.769], [2.842, 5.375, 11.142], [5.47, 8.033, 12.399], [9.797, 9.108, 9.975], [5.759, 1.071, 5.975], [3.595, 9.379, 7.572], [3.83, 5.727, 12.434], [5.229, 2.162, 10.336], [9.48, 6.137, 7.194], [0.861, 2.318, 10.434], [8.721, 3.647, 7.545], [3.735, 7.748, 5.563], [1.802, 9.274, 9.808], [0.486, 8.895, 5.938], [7.614, 1.916, 11.511], [6.235, 5.826, 11.406], [1.92, 6.02, 6.742], [4.563, 8.34, 8.376], [0.322, 2.961, 15.434], [1.916, 9.595, 5.493], [3.636, 4.343, 10.182], [0.292, 7.362, 5.368], [4.747, 9.456, 12.537], [5.597, 9.769, 15.462], [8.717, 0.44, 6.069], [3.476, 9.358, 5.943], [0.119, 4.393, 5.786], [10.071, 3.192, 6.78], [8.381, 3.044, 12.447], [9.642, 1.796, 6.068], [0.574, 0.648, 8.568], [3.203, 9.236, 12.043], [2.134, 2.598, 12.672], [5.71, 0.74, 16.231], [8.234, 5.179, 7.682], [8.954, 9.371, 12.55], [5.866, 0.78, 7.571], [6.984, 6.393, 21.064], [1.728, 6.189, 16.796], [5.235, 7.507, 20.773], [3.533, 5.962, 15.233], [6.983, 5.02, 22.536], [5.099, 4.96, 18.318], [1.737, 3.73, 22.164], [8.467, 3.507, 17.262], [3.486, 5.02, 22.535], [1.566, 1.276, 17.121], [8.736, 8.98, 22.16], [2.548, 9.695, 15.177], [1.738, 10.235, 20.577], [3.172, 1.402, 15.29], [8.858, 5.085, 18.399], [1.015, 10.412, 14.408], [3.484, 6.393, 21.062], [3.485, 10.27, 22.536], [10.485, 1.147, 21.06], [10.485, 5.023, 22.537], [3.485, 2.58, 22.591], [6.985, 7.829, 22.589], [1.539, 10.384, 18.434], [1.737, 4.984, 20.58], [0.233, 7.562, 17.164], [10.578, 6.332, 18.92], [7.345, 8.906, 17.919], [6.987, 0.882, 18.942], [1.739, 5.163, 14.193], [8.733, 4.985, 20.581], [8.736, 3.729, 22.164], [10.328, 9.066, 18.413], [10.485, 2.581, 22.588], [3.484, 7.829, 22.586], [5.235, 2.258, 20.774], [10.485, 7.832, 22.588], [6.955, 5.684, 18.843], [8.98, 6.41, 16.917], [2.456, 7.726, 14.6], [8.734, 10.234, 20.576], [3.232, 3.632, 18.271], [10.367, 1.049, 18.948], [7.013, 9.165, 15.018], [3.575, 0.742, 18.663], [8.735, 7.509, 20.772], [3.506, 6.16, 19.025], [10.704, 3.857, 18.402], [1.856, 5.07, 18.481], [1.871, 9.032, 17.0], [4.58, 9.09, 16.495], [2.034, 3.06, 14.564], [6.985, 1.144, 21.063], [3.52, 3.946, 15.604], [7.801, 2.824, 13.944], [10.484, 10.273, 22.53], [1.736, 8.98, 22.16], [5.235, 10.231, 20.579], [1.737, 2.261, 20.773], [8.586, 10.258, 18.409], [10.269, 2.345, 17.197], [5.236, 4.982, 20.578], [6.986, 2.579, 22.59], [6.986, 10.27, 22.535], [5.236, 8.977, 22.162], [4.812, 6.045, 16.74], [8.735, 2.26, 20.772], [3.485, 1.144, 21.064], [0.519, 6.766, 13.844], [1.735, 7.509, 20.771], [3.864, 2.117, 17.043], [10.484, 6.395, 21.064], [5.236, 3.728, 22.162], [5.585, 3.227, 17.285], [7.184, 2.406, 15.983], [8.84, 0.854, 16.57], [10.029, 8.177, 15.302], [5.464, 9.856, 18.387], [4.559, 9.812, 14.141], [0.377, 7.691, 12.112], [7.808, 7.008, 15.17], [9.468, 10.146, 14.434], [1.369, 4.728, 11.459]]}, "notes_on_the_results": {"known_limit": "Where our DFT code holds a lanthanide's 4f shell in the core, it uses pslibrary's PAW files with an added f projector. That projector was set by agreement with VASP, so a repeat in VASP isn't wholly independent. "}, "run_times": ["melt and quench of 2 cells with the learned potential PET-MAD, 64 runs (154 atoms): 1,901 to 5,498 s each on 4 vCPUs (AMD EPYC, Intel Xeon).", "r²SCAN relaxation in our DFT code, 128 runs (154 atoms): 103 to 530 s each on 16 vCPUs (AMD EPYC, Intel Xeon).", "HSE06 single point in our DFT code, 4 runs (154 atoms): 610 to 1,066 s each on 16 vCPUs (AMD EPYC, Intel Xeon)."]}